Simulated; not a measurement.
{"material": "amorphous HfSiO₄", "defect": "Cl in place of O", "method": "These results are calculated by density functional theory, in the hybrid HSE06 unless a key names another functional. The film is modelled by 6 periodic cells, with no surface, which were chosen from 8 for a low energy, a wide gap and few dangling bonds. First the learned potential PET-MAD-S 1.6 quenched them from the melt at about 70 K/ps, with springs to keep hot anions from pairing. r²SCAN then aged each by keeping whichever of over 100 local disturbances lowered it, and r²SCAN+rVV10 relaxed it to zero stress. Plain r²SCAN then relaxed its atoms once more. Each site is a random O atom of a cell. The film only relaxes about the defect, and isn't melted or annealed with it, so an impurity that was there during growth may be bonded otherwise. Our plane-wave PAW DFT code relaxed each charge at fixed volume and spin, first in r²SCAN (500 eV) from distorted starts and from the neighbouring charges' structures, and then in HSE06 (450 eV) from the best of those, at Γ. Spin–orbit coupling and zero-point motion are left out. Charged cells have Kumagai and Oba's correction, and vertical levels that of Gake et al., both in our own code, with the film's dielectric constants from perturbation theory in r²SCAN, at Γ in one to three of its cells.", "known_error": "In our tests, mostly on vacancies, H and main-group guests in oxides and nitrides, a site's thermodynamic level in HSE06 moved by 0.05 eV in VASP at the same structures (root mean square), by 0.2 in a cell four times as large, and by 0.2 with 60% more starts, which moved a mean of six sites by 0.1. Most hardly moved, and a few by 1 eV or more. Those starts moved HSE06's vertical levels by 0.4 eV, and formation energies in both HSE06 and r²SCAN by 0.2, apart from two sites in Si₃N₄. Where we compared them, HSE06's gaps of such cells lay from about 1.5 eV under measured ones (SiO₂ and AlN) to about 1 over (Nb₂O₅), so whether a level near an edge is in a real film's gap isn't settled.", "check_against_measurements": "In HSE06, eleven vertical levels in amorphous oxides were 0.9 eV from measured absorption, photoemission and detrapping energies (root mean square), which misses our bar of 0.6, though an absorption also has the attraction that these leave out. The error in a change was 1.2 eV, against 2.1 for predicting none. HSE06's thermodynamic levels in two silicate glasses failed against redox potentials in melts: under 80% of pairs were in order, and changes were worse than predicting none. A melt compensates each charge and these cells don't, and the errors follow the defect's charge, by about 1 eV for each unit.", "definitions": "A level is the Fermi level at which two relaxed charges are equal in energy, whatever barrier lies between them. A vertical level keeps the atoms of its first charge, and has no attraction between electron and hole. Each method's edges are its own highest filled and lowest empty levels of the same cell with nothing added. They can be tail states, and they and the film's own traps can lie on the miscoordinated atoms that a fast quench leaves. U is the level at which a charge gains an electron less that at which it loses one. It is given only at sites where every carrier is on or beside the defect, so its mean needn't be the difference of the mean levels. A carrier counts as spread if under about half of it lies in a sphere of 15 atoms' volume. So small a cell can't hold a shallow, hydrogen-like state. A state with no unpaired electron is spin-restricted. Each method has its own state of each charge, which is the lowest that it found, except that one with a spread carrier has to be 0.7 eV lower to count, and one with a carrier trapped elsewhere 0.5 eV. Charges that weren't tried can be lower, as the film itself can trap further carriers. A bond is any contact within 0.45 Å of the covalent radii's sum that no third atom bridges at over 80°. Formation energies have the Fermi level at the method's own valence edge, and exchange atoms with Cl₂ molecules and O₂ molecules. They leave out what the glass itself gained, where undoing the defect shows a gain. An atom's spin or share is that in its Voronoi cell.", "charges_tried": ["+1", "0", "−1"], "site": "4 of 6", "place_angstrom": [8.24, 8.19, 7.69], "bonds_of_the_O_that_was_there_in_r2scan": "Si at 1.64, Hf at 2.13, Hf at 2.32 Å", "the_host_cells_atoms_by_number_of_bonds_in_r2scan": {"Hf": {"5": 4, "6": 9, "7": 5}, "O": {"2": 37, "3": 33, "4": 2}, "Si": {"4": 18}}, "structure_before_relaxing_made_from_the_r2scan_host": {"lattice_angstrom": [[11.671, 0.136, -0.065], [0.136, 11.793, 0.113], [-0.066, 0.114, 11.023]], "positions_angstrom": {"Hf1": [11.41, 11.2, 8.56], "Hf2": [4.65, 9.94, 5.41], "Hf3": [6.62, 8.73, 2.95], "Hf4": [5.67, 0.86, 3.98], "Hf5": [9.27, 8.8, 1.05], "Hf6": [10.23, 3.2, 1.16], "Hf7": [3.83, 8.27, 1.97], "Hf8": [5.29, 6.45, 5.55], "Hf9": [5.61, 5.52, 9.22], "Hf10": [6.31, 8.98, 8.08], "Hf11": [10.28, 2.3, 8.36], "Hf12": [6.39, 11.01, 0.47], "Hf13": [8.24, 10.66, 5.15], "Hf14": [5.71, 2.35, 0.66], "Hf15": [7.97, 11.83, 8.65], "Hf16": [9.15, 7.39, 5.7], "Hf17": [7.79, 4.68, 6.71], "Hf18": [9.25, 2.15, 4.93], "O19": [7.54, 10.64, 6.95], "O20": [0.67, 1.09, 8.43], "O21": [11.48, 3.58, 7.49], "O22": [1.17, 6.86, 9.68], "O23": [1.81, 2.32, 6.34], "O24": [0.93, 4.69, 5.54], "O25": [10.71, 7.82, 8.32], "O26": [3.38, 10.98, 4.02], "O27": [9.76, 3.53, 10.1], "O28": [8.96, 8.13, 10.3], "O29": [9.8, 1.26, 1.34], "O30": [9.29, 5.88, 3.7], "O31": [0.27, 10.84, 6.74], "O32": [4.72, 10.29, 7.57], "O33": [9.98, 5.2, 1.3], "O34": [6.14, 0.87, 2.03], "O35": [3.28, 0.73, 7.89], "O36": [2.2, 9.01, 2.75], "O37": [5.1, 0.8, 10.74], "O38": [0.75, 9.47, 9.25], "O39": [7.55, 3.04, 0.27], "O40": [1.28, 7.79, 7.23], "O41": [2.63, 3.85, 2.88], "O42": [7.49, 4.55, 8.91], "O43": [5.82, 8.44, 6.19], "O44": [0.48, 3.04, 1.47], "O45": [7.77, 3.82, 4.8], "O46": [6.71, 10.28, 9.63], "O47": [8.19, 11.91, 10.83], "O48": [2.85, 3.02, 0.34], "O49": [10.01, 11.86, 4.85], "O50": [3.21, 7.4, 0.32], "O51": [4.95, 3.49, 9.88], "O52": [6.02, 0.78, 8.04], "O53": [11.15, 2.63, 5.03], "O54": [9.58, 10.19, 8.83], "O55": [1.72, 5.28, 0.78], "O56": [2.62, 9.2, 5.48], "O57": [9.0, 2.96, 6.75], "O58": [11.02, 7.04, 5.2], "O59": [4.76, 8.36, 3.94], "O60": [8.16, 2.05, 8.95], "O61": [5.77, 5.23, 7.15], "O62": [3.35, 5.34, 9.81], "O63": [4.64, 2.51, 4.15], "O64": [10.49, 0.72, 9.95], "O65": [5.55, 7.44, 8.97], "O66": [5.17, 9.63, 1.46], "O67": [9.67, 0.57, 7.51], "O68": [6.45, 5.68, 0.0], "O69": [5.45, 6.95, 2.13], "O70": [7.2, 4.95, 2.42], "O71": [1.85, 6.92, 4.72], "O72": [10.32, 10.45, 0.78], "O73": [4.59, 5.15, 4.21], "O74": [0.56, 10.4, 4.23], "O75": [7.75, 9.99, 1.79], "O76": [9.26, 3.27, 3.03], "O77": [0.17, 5.55, 3.18], "O78": [9.28, 5.81, 6.89], "O79": [6.27, 10.54, 4.17], "O80": [7.31, 6.32, 5.37], "O81": [7.77, 7.42, 1.72], "O82": [2.49, 3.04, 8.75], "O83": [10.49, 7.73, 2.14], "O84": [10.0, 9.55, 5.61], "O85": [8.04, 8.71, 4.37], "O86": [7.51, 0.94, 4.7], "O87": [4.97, 3.69, 1.9], "O88": [4.8, 0.22, 5.76], "O89": [3.67, 6.99, 6.59], "Si90": [9.37, 8.56, 8.81], "Si91": [6.72, 6.18, 1.47], "Si92": [3.33, 3.66, 9.94], "Si93": [0.61, 7.98, 8.66], "Si94": [10.43, 6.18, 2.49], "Si95": [9.82, 11.92, 0.34], "Si96": [11.12, 10.73, 5.34], "Si97": [4.7, 0.16, 7.4], "Si98": [4.22, 3.85, 3.33], "Si99": [2.11, 9.98, 4.02], "Si100": [0.49, 3.26, 6.1], "Si101": [2.05, 1.76, 7.84], "Si102": [0.53, 5.99, 4.7], "Si103": [2.3, 6.34, 10.68], "Si104": [8.12, 3.38, 9.85], "Si105": [1.89, 3.8, 1.45], "Si106": [8.33, 4.56, 3.47], "Si107": [2.34, 7.66, 6.06], "Cl108": [8.24, 8.19, 7.69]}}, "gap_in_hse06_ev": 5.93, "gap_in_r2scan_ev": 4.77, "levels": [{"charges": "+1/0", "above_valence_edge_in_hse06_ev": 5.38, "below_conduction_edge_in_hse06_ev": 0.55, "above_valence_edge_in_r2scan_ev": 4.43, "notes_on_hse06": ["Here the spin changes on the atoms beside the Cl, and hardly on the Cl itself."]}, {"charges": "0/−1", "above_valence_edge_in_hse06_ev": 2.9, "below_conduction_edge_in_hse06_ev": 3.04, "above_valence_edge_in_r2scan_ev": 2.11, "notes_on_hse06": ["Here a carrier lies mainly on the film's atoms beyond the defect's first neighbours at charge −1, in a trap that the film has anyway or that the defect made."]}, {"charges": "+1/−1", "above_valence_edge_in_hse06_ev": 4.14, "below_conduction_edge_in_hse06_ev": 1.79, "above_valence_edge_in_r2scan_ev": 3.27, "notes_on_hse06": ["Here a carrier lies mainly on the film's atoms beyond the defect's first neighbours at charge −1, in a trap that the film has anyway or that the defect made."]}], "vertical_levels": [{"from_charge": "0", "to_charge": "+1", "above_valence_edge_in_hse06_ev": 2.38, "below_conduction_edge_in_hse06_ev": 3.55}, {"from_charge": "0", "to_charge": "−1", "above_valence_edge_in_hse06_ev": 5.73, "below_conduction_edge_in_hse06_ev": 0.21}], "states_in_hse06": [{"charge": "+1", "unpaired_electrons": 0, "lowest_of_the_charges_tried_at_fermi_levels": "below 4.14 eV", "formation_energy_in_hse06_ev": 0.51, "formation_energy_in_r2scan_ev": 1.29, "correction_included_in_hse06_ev": 0.24, "bonds_of_the_added_Cl": "Si at 2.10, Hf at 2.55, Hf at 2.93 Å", "unpaired_electrons_tried_in_either_method": [0], "starts": {"HSE06": 1, "r²SCAN": 10}, "largest_force_ev_per_angstrom": 0.028, "relaxed_positions_of_atoms_that_moved_over_0.15_angstrom": {"Hf5": [9.34, 8.91, 1.3], "Hf10": [5.9, 9.11, 8.22], "Hf16": [9.27, 7.3, 5.34], "O19": [7.5, 10.51, 7.07], "O25": [10.76, 7.75, 8.46], "O28": [9.18, 8.15, 10.59], "O32": [4.46, 10.39, 7.58], "O35": [3.28, 0.9, 7.95], "O39": [7.4, 3.03, 0.2], "O44": [0.59, 2.98, 1.39], "O48": [3.04, 3.02, 0.36], "O58": [11.17, 7.1, 5.0], "O61": [5.86, 5.36, 7.15], "O65": [5.27, 7.49, 9.04], "O68": [6.52, 5.8, -0.05], "O71": [2.0, 6.78, 4.71], "O77": [0.28, 5.48, 3.09], "O78": [9.39, 5.8, 6.63], "O82": [2.35, 3.12, 8.82], "Si90": [9.57, 8.56, 9.13], "Si102": [0.64, 5.94, 4.61], "Cl108": [8.04, 7.74, 7.96]}}, {"charge": "0", "unpaired_electrons": 1, "carriers": "on or beside the defect", "formation_energy_in_hse06_ev": 5.9, "formation_energy_in_r2scan_ev": 5.72, "bonds_of_the_added_Cl": "Si at 2.51, Hf at 2.52, Hf at 2.60, Hf at 3.01 Å", "atoms_with_most_spin": [{"atom": "Si90", "spin": 0.51, "from_the_added_atom_angstrom": 2.5, "bonds": "O at 1.61, O at 1.62, O at 1.64, Cl at 2.51 Å"}, {"atom": "Cl108", "spin": 0.12}], "unpaired_electrons_tried_in_either_method": [1], "starts": {"HSE06": 2, "r²SCAN": 11}, "largest_force_ev_per_angstrom": 0.019, "relaxed_positions_of_atoms_that_moved_over_0.15_angstrom": {"Hf2": [4.71, 9.76, 5.53], "Hf4": [5.48, 0.72, 3.97], "Hf5": [9.37, 8.86, 1.16], "Hf10": [5.85, 8.82, 8.35], "Hf14": [5.53, 2.29, 0.66], "Hf16": [9.31, 7.39, 5.35], "O19": [7.76, 10.64, 6.89], "O25": [10.81, 7.91, 8.21], "O26": [3.58, 11.12, 3.97], "O27": [9.61, 3.5, 10.14], "O28": [9.46, 8.24, 10.42], "O32": [4.52, 10.23, 7.69], "O34": [5.99, 0.78, 2.03], "O36": [2.27, 9.23, 2.72], "O38": [0.86, 9.54, 9.15], "O39": [7.36, 2.91, 0.22], "O40": [1.44, 7.76, 7.22], "O42": [7.34, 4.34, 8.83], "O43": [6.11, 8.53, 6.37], "O46": [6.65, 10.11, 9.68], "O50": [3.09, 7.27, 0.53], "O52": [6.0, 0.6, 8.11], "O55": [1.58, 5.14, 0.7], "O56": [2.53, 9.42, 5.39], "O58": [11.21, 7.1, 5.1], "O63": [4.52, 2.41, 4.2], "O65": [4.83, 7.39, 9.12], "O71": [2.04, 6.9, 4.72], "O72": [10.37, 10.53, 0.9], "O74": [0.68, 10.77, 4.12], "O78": [9.29, 5.98, 6.72], "O80": [7.29, 6.36, 5.2], "O84": [10.11, 9.58, 5.3], "O85": [8.11, 8.7, 4.24], "O88": [4.84, 0.04, 5.85], "O89": [3.88, 7.62, 6.4], "Si90": [9.52, 8.63, 8.86], "Si96": [11.17, 10.84, 5.2], "Si99": [2.21, 10.27, 3.95], "Si102": [0.7, 5.99, 4.67], "Si104": [7.99, 3.25, 9.83], "Si107": [2.38, 7.87, 5.97], "Cl108": [7.59, 7.04, 8.74]}}, {"charge": "−1", "unpaired_electrons": 0, "carriers": "some trapped elsewhere in the film", "lowest_of_the_charges_tried_at_fermi_levels": "above 4.14 eV", "formation_energy_in_hse06_ev": 8.8, "formation_energy_in_r2scan_ev": 7.83, "correction_included_in_hse06_ev": 0.14, "bonds_of_the_added_Cl": "Hf at 2.49, Hf at 2.52, Hf at 3.08 Å", "shortest_new_or_shortened_unbridged_contacts_between_the_films_cations": ["Si90–Si93 at 2.32 Å"], "trapped_pairs": [{"what": "a pair of electrons", "mainly_on": [{"atom": "Si93", "share": 0.22, "from_the_added_atom_angstrom": 5.1, "bonds": "O at 1.62, O at 1.63, O at 1.64, Si at 2.33 Å"}, {"atom": "Si90", "share": 0.19, "from_the_added_atom_angstrom": 3.1, "bonds": "O at 1.60, O at 1.63, O at 1.66, Si at 2.33 Å"}, {"atom": "O25", "share": 0.15, "from_the_added_atom_angstrom": 2.7, "bonds": "Si at 1.60, Hf at 1.96 Å"}, {"atom": "O38", "share": 0.14, "from_the_added_atom_angstrom": 6.1, "bonds": "Si at 1.62, Hf at 2.01 Å"}]}], "other_minima": [{"uncorrected_energy_over_this_in_hse06_ev": 0.99, "unpaired_electrons": 0, "carriers": "on or beside the defect"}, {"uncorrected_energy_over_this_in_hse06_ev": 1.16, "unpaired_electrons": 0, "carriers": "on or beside the defect"}], "unpaired_electrons_tried_in_either_method": [0, 2], "starts": {"HSE06": 3, "r²SCAN": 27}, "largest_force_ev_per_angstrom": 0.019, "relaxed_positions_of_atoms_that_moved_over_0.15_angstrom": {"Hf1": [11.56, 11.32, 8.46], "Hf2": [4.78, 9.77, 5.57], "Hf4": [5.49, 0.71, 3.97], "Hf9": [5.44, 5.54, 9.25], "Hf10": [5.75, 8.78, 8.45], "Hf13": [8.36, 10.72, 4.98], "Hf14": [5.54, 2.27, 0.67], "Hf15": [8.11, 11.68, 8.56], "O19": [7.88, 10.71, 6.81], "O22": [1.23, 7.08, 9.75], "O24": [1.0, 4.81, 5.62], "O25": [9.35, 8.27, 7.35], "O26": [3.7, 11.22, 3.96], "O27": [9.58, 3.52, 10.12], "O28": [9.56, 8.12, 10.2], "O32": [4.51, 10.26, 7.73], "O35": [3.35, 0.9, 7.82], "O36": [2.34, 9.35, 2.75], "O38": [1.11, 9.74, 9.19], "O39": [7.37, 2.88, 0.24], "O42": [7.24, 4.27, 8.84], "O43": [6.06, 8.52, 6.47], "O46": [6.64, 10.03, 9.74], "O47": [8.24, 11.73, 10.76], "O49": [10.07, 12.13, 4.8], "O50": [3.08, 7.25, 0.66], "O52": [6.07, 0.54, 8.16], "O53": [11.01, 2.89, 5.04], "O54": [9.81, 10.27, 8.88], "O55": [1.51, 5.18, 0.73], "O56": [2.58, 9.54, 5.41], "O57": [8.84, 2.96, 6.8], "O60": [8.18, 1.88, 8.98], "O61": [5.53, 5.31, 7.15], "O62": [3.21, 5.32, 9.91], "O63": [4.5, 2.41, 4.2], "O65": [4.68, 7.39, 9.19], "O68": [6.23, 5.62, 0.05], "O71": [1.89, 7.09, 4.76], "O73": [4.47, 5.08, 4.29], "O74": [0.83, 11.04, 4.11], "O78": [9.24, 5.67, 6.72], "O81": [7.77, 7.42, 1.51], "O84": [10.23, 9.76, 4.93], "O88": [4.94, 0.04, 5.88], "O89": [3.78, 7.65, 6.44], "Si90": [10.06, 8.63, 8.74], "Si93": [0.7, 8.24, 8.74], "Si96": [11.25, 11.0, 5.09], "Si99": [2.31, 10.41, 3.96], "Si100": [0.41, 3.39, 6.12], "Si104": [7.96, 3.22, 9.83], "Si107": [2.29, 8.02, 6.02], "Cl108": [7.45, 6.99, 8.78]}}]}